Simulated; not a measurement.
{"formula": "C12H9CdCl2N3", "space_group": "P-1", "property": "band gap", "method": {"name": "HSE06, without phonons or spin–orbit coupling, but for the values that name the coupling", "program": "dft", "known_error": ""}, "notes": ["Coordinates of k are in the reciprocal axes of the conventional cell."], "values": {"band_gap_eV": 3.43, "gap_type": "direct", "valence_top_at": "zone-boundary point k = (0.5, 0, 0)", "conduction_bottom_at": "zone-boundary point k = (0.5, 0, 0)", "least_direct_gap_eV": 3.43, "band_gap_with_spin_orbit_eV": 3.43}, "structure": {"cell": {"a": 7.687, "b": 8.801, "c": 9.377, "alpha": 103.36, "beta": 100.22, "gamma": 102.17}, "sites": [["Cd", "2i", 0.2021, 0.011, 0.1543], ["C", "2i", 0.1208, 0.397, 0.6673], ["C", "2i", 0.1363, 0.3082, 0.5297], ["C", "2i", 0.1548, 0.3447, 0.7978], ["C", "2i", 0.1895, 0.1655, 0.5261], ["C", "2i", 0.2109, 0.2048, 0.7969], ["C", "2i", 0.2283, 0.1168, 0.6589], ["C", "2i", 0.2688, 0.942, 0.4663], ["C", "2i", 0.3081, 0.8015, 0.3744], ["C", "2i", 0.3266, 0.674, 0.1351], ["C", "2i", 0.3529, 0.6779, 0.4306], ["C", "2i", 0.3724, 0.5461, 0.1821], ["C", "2i", 0.3849, 0.5485, 0.3319], ["N", "2i", 0.2157, 0.0536, 0.4084], ["N", "2i", 0.2781, 0.975, 0.6166], ["N", "2i", 0.2948, 0.7983, 0.2286], ["H", "2i", 0.0806, 0.5091, 0.6762], ["H", "2i", 0.1067, 0.3452, 0.4275], ["H", "2i", 0.1342, 0.4146, 0.9018], ["H", "2i", 0.2417, 0.167, 0.8984], ["H", "2i", 0.3263, 0.9131, 0.6885], ["H", "2i", 0.3162, 0.6794, 0.0195], ["H", "2i", 0.3619, 0.6833, 0.5485], ["H", "2i", 0.3982, 0.4466, 0.104], ["H", "2i", 0.4184, 0.4486, 0.3699], ["Cl", "2i", 0.0264, 0.8172, 0.8918], ["Cl", "2i", 0.5051, 0.1847, 0.1591]], "relaxed_in": "r²SCAN+rVV10", "starting_structure": "a measured one from the Crystallography Open Database"}, "ground_state": {"method": "r²SCAN+rVV10", "program": "dft", "energy_above_hull_meV_per_atom": 179, "band_gap_eV": 2.79, "magnetic_order": "none"}, "notes_on_the_results": {"notes": ["Spin–orbit coupling doesn't change the gap in r²SCAN on this structure, and so is taken not to change HSE06's.", "The remaining notes are on the crystal's structure and ground state.", "Its volume ends 5% smaller than in the measured structure from which it began. The calculation leaves out thermal and zero-point expansion."]}, "run_times": {"this_property": ["HSE06 single point with band energies (54 atoms, 18 k-points, bands at 6 k-points): 22 s on 32 vCPUs (AMD EPYC).", "r²SCAN single point, 2 runs (54 atoms): 7 s (18 k-points) and 16 s (80 k-points) on 16 vCPUs (AMD EPYC).", "r²SCAN single point with band energies, 3 runs (54 atoms, 18 k-points): from 16 s (bands at 30 k-points) to 25 s (bands at 78 k-points) on 16 vCPUs, summing to 62 s.", "r²SCAN+SOC single point with band energies (54 atoms, 18 k-points, with a search for the band edges over many further k-points): 26 s on 16 vCPUs (AMD EPYC).", "Together these used 41 vCPU-minutes.", "Of these, the runs added for a study of the band edges with spin–orbit coupling (methods run: r²SCAN, r²SCAN+SOC) used 30 vCPU-minutes.", "A calculation may also rest on runs that weren't added for it."]}}